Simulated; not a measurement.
{"formula": "As2Te3", "space_group": "C2/m", "property": "point defect", "of": {"defect": "Ti on As's site", "site": ["As", "4i", 0.295, 0, 0.8586]}, "method": {"name": "DD-RSH-CAM supercell at one k-point, with the atoms relaxed from where r²SCAN+rVV10 left them after a search in PBEsol, and corrected for its size", "program": "VASP 6.6.1, with our DFT code for the band gap and the permittivities, and pydefect 0.10.1 for the correction", "known_error": "Only four levels of V to Ni in semiconductors were checked, which were 0.5 eV from measured ones on average and up to 1.2; those tests had no relaxation in the hybrid. This method failed a later check on 3d metals on a host atom's site, though it would have passed without the cases in Ge. It missed 4 of 13 measured levels, and we allowed at most a fifth. With each missed one put at a band edge, it was off by 27% of the gap on average, and a guess of mid-gap by 28%. That leaves out 32 more, which it hadn't settled or hadn't been run for. Of the 8 in hosts other than Ge it missed 1, and was off by 19%, against that guess's 23%."}, "notes": ["Only the nearest neighbours are listed, so longer bonds may be left out. An element's sites are numbered in the order in which the structure lists them.", "The remaining notes are on the crystal's structure and ground state.", "Without spin–orbit coupling, a narrow gap in r²SCAN+rVV10 of a compound of Sb, Te, Hg or Tl can be too wide as well as too narrow.", "With spin–orbit coupling a gap in r²SCAN+rVV10 is usually too narrow, so it needn't be nearer the real one than the gap without."], "caution": "Some of these results are doubtful; see the notes after them.", "values": {"stable_charges": null, "transition_levels": null}, "structure": {"cell": {"a": 14.624, "b": 4.022, "c": 9.994, "beta": 94.77}, "sites": [["As", "4i", 0.1179, 0, 0.4386], ["As", "4i", 0.295, 0, 0.8586], ["Te", "4i", 0.1284, 0, 0.9681], ["Te", "4i", 0.2787, 0, 0.336], ["Te", "4i", 0.465, 0, 0.712]], "relaxed_in": "r²SCAN+rVV10", "starting_structure": "a measured one from the Crystallography Open Database"}, "ground_state": {"method": "r²SCAN+rVV10", "program": "our DFT code", "energy_above_hull_meV_per_atom": 0, "magnetic_order": "none"}, "notes_on_the_results": {"notes": ["Charges from +1 to −3 were calculated, in a supercell of 50 atoms whose images lie 10.0 Å apart. There, at one mean-value k-point, away from Γ, VASP relaxed 61 defect structures with PBEsol, and then, with r²SCAN+rVV10, the best at each charge that the defect held. A relaxation stops, often at its first step in the second functional, once it is predicted to gain under 4 meV more in the first or 8 meV in the second, and that gain is counted. One that runs out of steps may have up to 50 meV left. The size correction (after Kumagai and Oba) uses a static permittivity of 21 to 137 by axis. Each of two sites of As had its own search through the charges. The numbers here are for the site As2, on which the defect costs least in PBEsol at a charge of +1.", "The defect's levels aren't settled, since at a charge of −3 the whole cell rearranged. Started from the same rearrangement, the perfect supercell gains nothing that matters in PBEsol, so the rearrangement is the defect's own, and reaches too far for this cell. The study goes on without counting those runs of the defect, so none of the numbers below is settled.", "VASP then relaxed the perfect cell and six of the defect's structures in DD-RSH-CAM, on the same lattice but without dispersion forces. The perfect cell's atoms moved by up to 0.04 Å, which gained 0.07 eV, and the defect's structures were given the same moves beforehand. The valence-band top is the perfect cell's highest level, moved by r²SCAN's step from its k-point to the true top, and the gap of 0.6 eV is DD-RSH-CAM's by our DFT code. These values leave out spin–orbit coupling, which narrows the ground state's gap by 0.14 eV. DD-RSH-CAM's share of exact exchange falls from 100% at short range to 3% at long range, which is the inverse of the crystal's electronic permittivity, and is half way between at 0.4 Å.", "As the Fermi level rises through the gap, the defect's charge goes from +1 to 0. (+1/0) lies 0.01 eV above the valence-band top and 0.62 eV below the conduction-band bottom.", "Counting from the valence-band top, the study from r²SCAN+rVV10's energies, in HSE06's gap of 0.8 eV, has (+1/0) at 0.62 eV; (0/−1) at 0.74 eV. That puts (+1/0) 0.14 eV and (0/−1) 0.02 eV below HSE06's conduction-band bottom.", "At a charge of +1, it has 6 Te at 2.67 to 2.84 Å, where As had 6 Te at 2.74 to 2.96 Å. At a charge of 0, with one unpaired electron and 83% of the atoms' spin on one Ti, it has 6 Te at 2.79 to 2.90 Å, where As had 6 Te at 2.74 to 2.96 Å.", "In DD-RSH-CAM some of the charge is in a band at a charge of −3, so that state is left out.", "The defect's own relaxation in DD-RSH-CAM gained 0.06 eV at +1, 0.14 eV at 0, 0.03 eV at −1 and 0.23 eV at −2.", "At a charge of −1 and −3 at least one starting structure didn't settle, or rearranged the whole cell, and is left out. Where Ti has a partly filled d or f shell, its levels are less sure, since its starting structures and spins come from semilocal functionals, and a hybrid too can misplace such a shell.", "The levels on the other site are only for information, and are from r²SCAN+rVV10's energies, counted from HSE06's valence-band top. On As1 it costs 0.73 eV more in mid-gap, and has (+1/−2) at 0.50 eV.", "These further numbers aren't settled. A state at a charge of −3 isn't counted, since the whole cell rearranged before the hybrid's own relaxation. If it is counted, then by DD-RSH-CAM's own states, at +1, 0, −1, −2 and −3, the uncounted state at a charge of −3 misses being stable by 0.62 eV.", "No functional gave this defect settled charges or levels, so there are none to compare."]}, "run_times": {"this_property": ["Our DFT code, r²SCAN DFPT permittivity and Born charges with their ground state (10 atoms, 120 k-points, 1,120-point k-mesh for the density and further k-points of its own for the field's response): 10 s on one H100 GPU.", "Our DFT code, RPA@r²SCAN dielectric matrix at one q-point with its ground state (10 atoms, 3 k-points, 1,222 empty bands, 150 eV screening cutoff): 33 s on 16 vCPUs (AMD EPYC).", "Our DFT code, DD-RSH-CAM single point (10 atoms, 60 k-points): 5.1 min on 16 vCPUs (AMD EPYC).", "Our DFT code, DD-RSH-CAM's screened stand-in single point with band energies (10 atoms, 60 k-points, bands at 12 k-points): 3.2 min on 16 vCPUs (AMD EPYC).", "Our DFT code, r²SCAN single point, 2 runs (10 atoms): 6 s (40 k-points) and 16 s (120 k-points) on 4 vCPUs.", "Our DFT code, r²SCAN single point with band energies, 2 runs (10 atoms, 96 k-points): 3 s (bands at 26 k-points) and 3 s (bands at 141 k-points) on one H100 GPU.", "Our DFT code, r²SCAN single point with band energies, 2 runs (10 atoms, 96 k-points): 7 s (bands at 86 k-points) and 7 s (bands at 70 k-points) on 16 vCPUs (AMD EPYC).", "Our DFT code, r²SCAN single point with band energies (10 atoms, 81 k-points, bands at 4 k-points): 10 s on 4 vCPUs (Intel Xeon 6975P-C).", "Our DFT code, HSE06 single point with band energies (10 atoms, 60 k-points, bands at 12 k-points): 4.5 min on 16 vCPUs (AMD EPYC).", "Our DFT code, r²SCAN DFPT Γ-point phonons, permittivity and Born charges with their ground state (10 atoms, 120 k-points, 1,120-point k-mesh for the density and further k-points of its own for the field's response): 12 s on one H100 GPU.", "pydefect, finite-size charge corrections, 77 runs: 2 to 4 s each on 4 vCPUs, summing to 3.4 min.", "Its runs, timed or not, include those on the perfect crystal, and the semilocal search for the defect's structures."]}}